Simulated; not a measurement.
{"formula": "Ba6SbS2Cl3", "space_group": "C2/m", "property": "relaxed structure and formation energy", "method": {"name": "r²SCAN+rVV10", "program": "dft"}, "notes": ["A learned potential took the relaxation's first steps, and DFT finished it. No distortion of lower symmetry was looked for, except any that an order of spins or orbitals brings, so the crystal may be unstable against one.", "The values with spin–orbit coupling rest on a further run, with no atom moved. All the others leave it out.", "The hull is built from a list of measured and predicted phases of these elements, in the same method. Most of those were relaxed by a learned potential and then loosely by DFT, which in a few left the potential's cell as it was.", "The states at the Fermi level are averaged over about 0.1 eV.", "A label such as Ba1 counts that element's sites, in the structure's order.", "Our list of phases has no other structure of this formula, so none was compared."], "structure": {"cell": {"a": 7.998, "b": 13.857, "c": 7.838, "beta": 109.93}, "sites": [["Ba", "4i", 0.2682, 0, 0.7589], ["Ba", "8j", 0.245, 0.3256, 0.7595], ["Sb", "2a", 0, 0, 0], ["S", "4g", 0, 0.3332, 0], ["Cl", "2d", 0, 0.5, 0.5], ["Cl", "4h", 0, 0.1612, 0.5]], "relaxed_in": "r²SCAN+rVV10", "before_relaxation": {"source": "a calculated one from the Alexandria database", "space_group": "C2/m", "cell": {"a": 8.095, "b": 14, "c": 8.021, "beta": 109.76}, "sites": [["Ba", "4i", 0.2687, 0, 0.7627], ["Ba", "8j", 0.2468, 0.3258, 0.7645], ["Sb", "2a", 0, 0, 0], ["S", "4g", 0, 0.3335, 0], ["Cl", "2d", 0, 0.5, 0.5], ["Cl", "4h", 0, 0.1622, 0.5]]}}, "values": {"formation_energy_eV_per_atom": -2.211, "energy_above_hull_meV_per_atom": 38, "cohesive_energy_eV_per_atom": 4.4, "band_gap_eV": 0.0, "states_at_fermi_level_per_eV_per_atom": 0.35, "unenhanced_sommerfeld_coefficient_mJ_per_K2_per_mol_of_atoms": 0.82, "density_g_per_cm3": 4.54, "volume_Å3_per_atom": 34.03, "magnetic_order": "none", "formation_energy_with_spin_orbit_eV_per_atom": -2.212, "band_gap_with_spin_orbit_eV": 0.0, "states_at_fermi_level_with_spin_orbit_per_eV_per_atom": 0.35, "dimensions_of_bonding": 3, "is_polar": false, "nearest_neighbours_Å": {"Ba–S": 3.15, "Ba–Cl": 3.18, "Ba–Sb": 3.31}, "neighbours": {"Ba1": "2 S at 3.16 Å, 3 Cl (1 at 3.18 and 2 at 3.28 Å) and 1 Sb at 3.31 Å", "Ba2": "2 S at 3.15 Å, 3 Cl (1 at 3.23, 1 at 3.33 and 1 at 3.34 Å) and 1 Sb at 3.31 Å", "Sb": "6 Ba at 3.31 Å [octahedron, angles 86 to 94°]", "S": "6 Ba (4 at 3.15 and 2 at 3.16 Å)", "Cl1": "6 Ba (2 at 3.18 and 4 at 3.33 Å)", "Cl2": "6 Ba (2 at 3.23, 2 at 3.28 and 2 at 3.34 Å)"}, "lowest_mixture_of_other_formulas": [{"formula": "Ba6S5Cl", "space_group": "C2/m", "share_of_atoms": 0.4, "formation_energy_eV_per_atom": -2.439, "structure_is_from": "Alexandria"}, {"formula": "BaCl2", "space_group": "Pnma", "share_of_atoms": 0.283, "formation_energy_eV_per_atom": -3.03, "structure_is_from": "the Materials Project"}, {"formula": "Ba5Sb3Cl", "space_group": "P6_3/mcm", "share_of_atoms": 0.25, "formation_energy_eV_per_atom": -1.661, "structure_is_by_analogy": true}, {"formula": "Ba", "share_of_atoms": 0.067}], "energy_above_that_mixture_meV_per_atom": 38}, "notes_on_the_results": {"notes": ["Through its 2 S and 3 Cl, each Ba shares edges with 8 Ba, and corners with 9 Ba (Ba–S/Cl–Ba 91 to 180°). That count leaves out Sb.", "The formation energy is relative to bcc Ba, rhombohedral Sb, orthorhombic S₈ and Cl₂ molecules.", "No moments survive from a start with parallel spins."], "on_the_method": {"known_error": "On compounds with a large volume per atom in our tests, it missed measured formation enthalpies by 0.06 eV per atom and volumes by 1.7% on average. Its competing phases and elements may have used any of our builds. Put on one zero, their energies agreed within 0.13 meV per atom in nine of ten, but about one magnetic run in fifty ended in another state."}}, "run_times": {"relaxation_and_ground_state": ["The learned potential PET-MAD, first guess at the structure, which DFT may not use (12 atoms): 11 s on 4 vCPUs (AMD EPYC).", "r²SCAN+rVV10 single point (12 atoms, 3×3×3 k-mesh, spin-polarised): 42 s on 4 vCPUs (Intel Xeon).", "r²SCAN+rVV10 single point, 3 runs (12 atoms): from 6 s (100 k-points, spin-polarised, light settings) to 19 s (240 k-points) on 16 vCPUs, summing to 33 s.", "r²SCAN+rVV10 relaxation (12 atoms, 96 k-points, 5 steps): 14 s on 16 vCPUs (Intel Xeon).", "r²SCAN+rVV10 single point with band energies (12 atoms, 5×5×5 k-mesh, bands at 189 k-points): 28 s on 16 vCPUs (Intel Xeon).", "r²SCAN+rVV10 single point with density of states (12 atoms, 60 k-points, 480-point k-mesh for the density of states): 33 s on 16 vCPUs (Intel Xeon).", "r²SCAN+rVV10+SOC single point with density of states (12 atoms, 60 k-points, 480-point k-mesh for the density of states): 78 s on 16 vCPUs (Intel Xeon).", "Together these used 53 vCPU-minutes."]}}